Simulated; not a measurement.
{"formula": "CuNi2Ti3(PO4)6", "space_group": "P1", "property": "refractive index and optical absorption", "method": {"name": "r²SCAN+U by independent particles, moved to HSE06's gap, without excitons, local fields, phonons or spin–orbit coupling", "program": "dft", "known_error": "We have no test on magnets, and in our tests on 54 other crystals with direct gaps over 1.2 eV, it missed the refractive index measured below the gap by 3% on average."}, "notes": ["The onsets share the error of HSE06's gap. In our tests on 44 magnetic insulators of 3d metals, HSE06 missed the measured gap, mostly an edge of absorption, by 0.7 eV on average, and was usually too wide.", "The remaining notes are on the crystal's structure and ground state.", "r²SCAN binds monovalent Cu in oxides too weakly against divalent Cu and the metal, by about 0.1 eV for each Cu atom in our test against measurement. So it makes Cu₂O unstable against CuO and Cu, though the real one is stable.", "r²SCAN+U can choose the wrong magnetic order, or give one to a crystal that really has none."], "caution": "Some of these results are doubtful; see the notes after them.", "structure": {"cell": {"a": 8.345, "b": 8.369, "c": 8.442, "alpha": 61.26, "beta": 60.98, "gamma": 61.72}, "sites": [["Cu", "1a", 0, 0, 0], ["Ni", "1a", 0.3601, 0.3623, 0.3518], ["Ni", "1a", 0.8621, 0.866, 0.8516], ["Ti", "1a", 0.2132, 0.2174, 0.2036], ["Ti", "1a", 0.5059, 0.5058, 0.494], ["Ti", "1a", 0.7164, 0.7197, 0.708], ["P", "1a", 0.1075, 0.8101, 0.396], ["P", "1a", 0.3138, 0.6095, 0.8956], ["P", "1a", 0.3994, 0.1083, 0.806], ["P", "1a", 0.6102, 0.9114, 0.3053], ["P", "1a", 0.8097, 0.4067, 0.0946], ["P", "1a", 0.9053, 0.317, 0.5968], ["O", "1a", 0.0463, 0.831, 0.2475], ["O", "1a", 0.1057, 0.3051, 0.4372], ["O", "1a", 0.1213, 0.7611, 0.8929], ["O", "1a", 0.1769, 0.9772, 0.3423], ["O", "1a", 0.2414, 0.0451, 0.843], ["O", "1a", 0.2679, 0.6124, 0.4278], ["O", "1a", 0.3011, 0.4502, 0.0936], ["O", "1a", 0.3555, 0.1783, 0.9667], ["O", "1a", 0.3851, 0.5241, 0.7386], ["O", "1a", 0.4267, 0.2683, 0.607], ["O", "1a", 0.4496, 0.1081, 0.2904], ["O", "1a", 0.4748, 0.6806, 0.8527], ["O", "1a", 0.5303, 0.7532, 0.3608], ["O", "1a", 0.5993, 0.9503, 0.7962], ["O", "1a", 0.6115, 0.4322, 0.2595], ["O", "1a", 0.6717, 0.8671, 0.4704], ["O", "1a", 0.7531, 0.3794, 0.5082], ["O", "1a", 0.7712, 0.9137, 0.1125], ["O", "1a", 0.8026, 0.6083, 0.9384], ["O", "1a", 0.8353, 0.2588, 0.0284], ["O", "1a", 0.8569, 0.4828, 0.6622], ["O", "1a", 0.9028, 0.1252, 0.7505], ["O", "1a", 0.9469, 0.8074, 0.595], ["O", "1a", 0.9767, 0.3547, 0.1621]], "relaxed_in": "r²SCAN+U (U = 2.4 eV on Ni and 1.4 eV on Ti)", "starting_structure": "a calculated one from the Materials Project"}, "values": {"refractive_index_at_long_wavelengths": 1.76, "electronic_permittivity": 3.12, "refractive_index_at_589_nm": 1.79, "refractive_index_at_589_nm_by_polarisation": {"at 57° from c": 1.78, "at 62° from b": 1.79, "at 25° from a": 1.81}, "birefringence_at_long_wavelengths": 0.021, "birefringence_at_589_nm": 0.021, "abbe_number": 38, "onset_of_direct_absorption_at_1_per_μm_eV": 4.22, "onset_above_band_gap_eV": 0.8, "onset_of_direct_absorption_at_10_per_μm_eV": 5.51, "direct_absorption_at_589_nm_per_μm": 0, "efficiency_of_an_ideal_solar_cell_0.5_μm_thick_by_direct_absorption_percent": 0.1}, "ground_state": {"method": "r²SCAN+U", "program": "dft", "energy_above_hull_meV_per_atom": 37, "magnetic_order": "antiferromagnetic"}, "notes_on_the_results": {"notes": ["Every transition is moved up by 2.43 eV, which makes the least direct gap 3.46 eV, as in HSE06. The band gap in HSE06 is 3.42 eV, and without phonons nothing is absorbed between the two.", "The transition across r²SCAN+U's least direct gap is forbidden or nearly so: its Kane energy 2|p|²/m is under 0.01 eV. No transition at that point up to 3.0 eV higher has a mean Kane energy of 1 eV.", "Direct absorption that is under 1 per μm, but can still matter in a thick piece, begins at the least direct gap of 3.46 eV.", "Some polarisation reaches 1 per μm at 4.04 eV, and at 4.93 eV all of them do, a spread of 0.89 eV. The first polarisation lies at 18° from c and the last at 45° from a, 79° apart. In between, the strongest absorption falls back to 0.28 per μm, at 4.64 eV.", "Up to 10 eV, the mean ε₂, smoothed by 0.1 eV, has a peak of 2.9 at 6.7 eV.", "The shift exceeds the gap that it corrects, so the strength of the absorption near the edge is uncertain. Where that absorption is strong, the index is uncertain too, even at long wavelengths. In a magnet one shift for all transitions is crude, and those within an ion's own shell, which colour many such crystals, are missing.", "The remaining notes are on the crystal's structure and ground state.", "The crystal's relaxation began in space group R3 with 36 atoms in the primitive cell, and didn't keep that symmetry.", "The crystal has moments on Cu, which has no U, and in our tests on such compounds the gap in r²SCAN+U was typically a third of HSE06's."]}, "run_times": {"this_property": ["HSE06 single point with band energies (72 atoms, 6 k-points, bands at 8 k-points, spin-polarised): 3.8 min on 32 vCPUs (AMD EPYC).", "r²SCAN+U single point with independent-particle optics (72 atoms, 60 k-points, 508 bands, k·p interpolation between the k-points, spin-polarised): 17 min on 16 vCPUs (AMD EPYC).", "r²SCAN+U single point with independent-particle optics (72 atoms, 60 k-points, 1 k-point for the optics, 139 empty bands, spin-polarised): 29 min on 16 vCPUs (AMD EPYC).", "Together these used 14 vCPU-hours."]}}